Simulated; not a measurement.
{"formula": "Ca2CuO2Br2", "space_group": "I4/mmm", "property": "magnetic ordering temperature, exchange couplings and magnons", "method": {"name": "r²SCAN linear response, with a classical Monte Carlo", "program": "The DFT code and UppASD 6.0.2", "known_error": "On insulators it came within a fifth of the measured ordering temperature for 10 of 16 in our first test, but within a quarter for only 3 of 11 in a second, where it gave 0.5 to 5 times the measured one."}, "notes": ["The spins are turned slightly, with all the electrons free to relax, and the energy is mapped on E = −Σ J e·e over pairs of unit vectors, so a positive J favours parallel spins.", "The response is on a k-mesh of 72 points, with 152 empty bands and a smearing of 0.05 eV.", "The response leaves out the U with which the crystal was relaxed.", "The Curie–Weiss temperature is much rougher than an ordering temperature, and can have the wrong sign where couplings compete.", "A coupling's neighbours are the number of such pairs that an atom of its first site has, on average.", "With the same couplings, quantum spins S would have mean-field and Curie–Weiss temperatures (S + 1)/S times as large as these classical ones.", "On Cu, r²SCAN's magnons are probably too high, as Sr₂CuO₂Cl₂'s are by over half.", "The remaining notes are on the crystal's structure and ground state.", "In our tests on ten oxides and oxychlorides of divalent Cu, the gap in r²SCAN with a U missed measured ones by 0.4 eV on average, and was from 1.0 too narrow to 0.4 too wide.", "r²SCAN+U+rVV10 can choose the wrong magnetic order, or give one to a crystal that really has none."], "caution": "Some of these results are doubtful; see the notes after them.", "structure": {"cell": {"a": 3.855, "c": 17.116}, "sites": [["Ca", "4e", 0, 0, 0.4101], ["Cu", "2a", 0, 0, 0], ["O", "4c", 0, 0.5, 0], ["Br", "4e", 0, 0, 0.1717]], "relaxed_in": "r²SCAN+U+rVV10 (U = 3 eV on Cu)", "starting_structure": "a measured one from the Crystallography Open Database"}, "values": {"neel_temperature_K": 233, "mean_field_temperature_K": 455, "curie_weiss_temperature_K": -260, "model_keeps_the_order": true, "magnon_bandwidth_meV": 512, "fastest_magnon_speed_km_per_s": 160, "mean_spins_with_what_they_induce_μB": {"Cu": 0.63}, "chief_couplings": [{"pair": "Cu–Cu", "distance_Å": 3.86, "neighbours": 4, "spins": "opposed", "J_meV": -20.8}, {"pair": "Cu–Cu", "distance_Å": 5.45, "neighbours": 4, "spins": "parallel", "J_meV": 8.7}, {"pair": "Cu–Cu", "distance_Å": 7.71, "neighbours": 4, "spins": "parallel", "J_meV": -3.1}, {"pair": "Cu–Cu", "distance_Å": 8.62, "neighbours": 8, "spins": "opposed", "J_meV": -1.4}, {"pair": "Cu–Cu", "distance_Å": 10.9, "neighbours": 4, "spins": "parallel", "J_meV": 1.5}]}, "ground_state": {"method": "r²SCAN+U+rVV10", "program": "dft", "energy_above_hull_meV_per_atom": 0, "magnetic_order": "antiferromagnetic"}, "notes_on_the_results": {"notes": ["In this calculation it is an insulator.", "All of one atom's couplings add up to: Cu +118 meV. In such a sum each counts as positive where it favours this order. The model fades them out between 7 and 14 Å, and each sum is of the faded ones, though the chief couplings are given whole. In the model, parallel spins lie 92 meV per spin above this order, with the structure held.", "In the model this order is stable against every small turn, so no spiral, canting or other order lies lower.", "In one direction its order has next to no stiffness, since its layers or chains are hardly coupled or since couplings cancel, and a lone layer or chain of such spins never quite orders. So the Monte Carlo's figure is only an estimate: the temperature at which the order spreads across the finite sample that was simulated, or across one of its layers. Whether and where the real crystal orders would depend on its anisotropy and on quantum fluctuations, which are left out.", "The magnons are from linear spin-wave theory without anisotropy. The long waves' speed in the slowest direction couldn't be settled."]}, "run_times": {"this_property": ["r²SCAN single point (14 atoms, 75 k-points, spin-polarised, light settings): 22 s on 4 vCPUs (AMD EPYC).", "r²SCAN single point with exchange couplings (14 atoms, 72 k-points, spin-polarised): 86 s on 16 vCPUs (AMD EPYC).", "UppASD, classical Heisenberg Monte Carlo temperature scan with the model's ground state and spin waves (2 spins and 92 couplings per cell, supercells of some thousands of spins): 35 s on 16 vCPUs (AMD EPYC).", "Together these used 34 vCPU-minutes."]}}